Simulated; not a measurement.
{"formula": "RbMgCd3Sb3", "space_group": "Pmm2", "property": "Mössbauer parameters", "of": {"nucleus": "121Sb"}, "method": {"name": "r²SCAN+rVV10", "program": "dft", "known_error": "In our tests its isomer shifts missed 16 measured ones by 0.5 mm/s on average, and its quadrupole couplings missed 83 measured ones of various elements, three of them Sb's, by 10% in the median."}, "notes": ["The parameters are for atoms at rest. Velocities are for the γ ray of 37.13 keV. The coupling is eQVzz, for the ground level's tabulated quadrupole moment Q of −543 mb (Stone, IAEA, INDC(NDS)-0833, 2021). A site's number counts its element's sites in the structure's order.", "The isomer shift is against InSb, from the density at the nucleus by a straight line that is fitted to the measured shifts of 16 sites. In our tests that line put InSb itself at +0.47 mm/s, and not at zero. How well it ranks similar crystals hasn't been tested.", "Spin–orbit coupling is left out, which can move the gradients at and beside Sb. In our tests it moved some heavy elements' by next to nothing, and Bi's in Bi₂Se₃ by over half.", "The remaining notes are on the crystal's structure and ground state.", "The ground state's two gaps alone don't show whether spin–orbit coupling has inverted the bands.", "With spin–orbit coupling a gap in r²SCAN+rVV10 is usually too narrow, unless the bands are inverted, so it needn't be nearer the real one than the gap without."], "caution": "The crystal's structure or ground state is in some doubt; see the notes after the results.", "structure": {"cell": {"a": 4.67, "b": 4.684, "c": 11.249}, "sites": [["Rb", "1a", 0, 0, 0], ["Mg", "1c", 0.5, 0, 0.3329], ["Cd", "1b", 0, 0.5, 0.3318], ["Cd", "1b", 0, 0.5, 0.6656], ["Cd", "1c", 0.5, 0, 0.6641], ["Sb", "1a", 0, 0, 0.4951], ["Sb", "1d", 0.5, 0.5, 0.1881], ["Sb", "1d", 0.5, 0.5, 0.8125]], "relaxed_in": "r²SCAN+rVV10", "starting_structure": "a calculated one from the Open Quantum Materials Database"}, "values": {"sites": {"Sb1": {"isomer_shift_mm_per_s": 0.78, "quadrupole_coupling_mm_per_s": 2.89, "Vzz_1e21_V_per_m2": -6.59, "asymmetry": 0.02, "Vzz_axis": "along a"}, "Sb2": {"isomer_shift_mm_per_s": 0.06, "quadrupole_coupling_mm_per_s": 5.52, "Vzz_1e21_V_per_m2": -12.6, "asymmetry": 0.69, "Vzz_axis": "along b"}, "Sb3": {"isomer_shift_mm_per_s": -0.49, "quadrupole_coupling_mm_per_s": -0.69, "Vzz_1e21_V_per_m2": 1.57, "asymmetry": 0.05, "Vzz_axis": "along c"}}, "mean_isomer_shift_mm_per_s": 0.12}, "ground_state": {"method": "r²SCAN+rVV10", "program": "dft", "energy_above_hull_meV_per_atom": 5, "magnetic_order": "none"}, "notes_on_the_results": {"notes": ["By Löwdin's projections, Sb1's valence shell holds 1.83 s and 4.80 p electrons, of which the p orbital along the axis of Vzz holds 1.63 electrons, and the two across it 1.58 each on average; Sb2's valence shell holds 1.83 s and 4.60 p electrons, of which the p orbital along the axis of Vzz holds 1.61 electrons, and the two across it 1.50 each on average; Sb3's valence shell holds 1.85 s and 4.44 p electrons, of which the p orbital along the axis of Vzz holds 1.48 electrons, and the two across it 1.48 each on average. These counts move charge from anions to cations, so they compare only between sites with like neighbours, and to about 0.03 electron. In our tests an imbalance of under 0.2 electron followed the gradient poorly. In a few test crystals an s electron was worth about −19 mm/s of shift, and a p electron +1.", "The remaining notes are on the crystal's structure and ground state.", "In r²SCAN+rVV10, a gap as narrow as this crystal's is often half the real one, or less."]}, "run_times": {"this_property": ["r²SCAN+rVV10 single point with electric field gradients (8 atoms, 168 k-points): 19 s on 4 vCPUs (AMD EPYC).", "r²SCAN+rVV10 single point (8 atoms, 168 k-points): 24 s on 4 vCPUs (AMD EPYC).", "Together these used 2.9 vCPU-minutes."]}}